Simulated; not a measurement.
{"formula": "TlBiCdCl6", "space_group": "P-31c", "property": "relaxed structure and formation energy", "method": {"name": "r²SCAN+rVV10", "program": "dft"}, "notes": ["A learned potential took the relaxation's first steps, and DFT finished it. No distortion of lower symmetry was looked for, except any that an order of spins or orbitals brings, so the crystal may be unstable against one.", "The values with spin–orbit coupling rest on a further run, with no atom moved. All the others leave it out. In our tests on four compounds of Pb, formation energies lay 0.12 eV per atom below measured enthalpies on average without the coupling, and 0.03 below with it.", "The hull is built from a list of measured and predicted phases of these elements, in the same method. Most of those were relaxed by a learned potential and then loosely by DFT, which in a few left the potential's cell as it was.", "Without spin–orbit coupling, which lowers free atoms of Tl, Pb, Bi and Po, the cohesive energy is too high.", "Our list of phases has no other structure of this formula, so none was compared.", "Without spin–orbit coupling, the gap in r²SCAN+rVV10 of a compound of Pb, Bi or Po can be far wider than the real one, as it is in PbTe and Bi₂Te₃.", "With spin–orbit coupling a gap in r²SCAN+rVV10 is usually too narrow, so it needn't be nearer the real one than the gap without."], "structure": {"cell": {"a": 6.959, "c": 13.287}, "sites": [["Tl", "2b", 0, 0, 0], ["Bi", "2c", "1/3", "2/3", 0.25], ["Cd", "2d", "2/3", "1/3", 0.25], ["Cl", "12i", 0.0096, 0.3785, 0.6343]], "relaxed_in": "r²SCAN+rVV10", "before_relaxation": {"source": "a calculated one from the Alexandria database", "space_group": "P-31c", "cell": {"a": 7.052, "c": 13.992}, "sites": [["Tl", "2b", 0, 0, 0], ["Bi", "2c", "1/3", "2/3", 0.25], ["Cd", "2d", "2/3", "1/3", 0.25], ["Cl", "12i", 0.0072, 0.3744, 0.64]]}}, "values": {"formation_energy_eV_per_atom": -1.286, "energy_above_hull_meV_per_atom": 31, "cohesive_energy_eV_per_atom": 2.85, "band_gap_eV": 3.82, "gap_is_direct": true, "least_direct_gap_eV": 3.82, "density_g_per_cm3": 4.4, "volume_Å3_per_atom": 30.96, "magnetic_order": "none", "formation_energy_with_spin_orbit_eV_per_atom": -1.215, "band_gap_with_spin_orbit_eV": 2.73, "least_direct_gap_with_spin_orbit_eV": 2.73, "dimensions_of_bonding": 3, "is_polar": false, "nearest_neighbours_Å": {"Cd–Cl": 2.63, "Bi–Cl": 2.72, "Tl–Cl": 3.15}, "neighbours": {"Tl": "6 Cl at 3.15 Å [TlCl₆ octahedron]", "Bi": "6 Cl at 2.72 Å [BiCl₆ octahedron, angles 81 to 98°]", "Cd": "6 Cl at 2.63 Å [CdCl₆ octahedron, angles 84 to 98°]", "Cl": "1 Cd at 2.63 Å, 1 Bi at 2.72 Å (Cd–Cl–Bi 97°) and 1 Tl at 3.15 Å"}, "lowest_mixture_of_other_formulas": [{"formula": "Tl2BiCl5", "space_group": "Pnma", "share_of_atoms": 0.444, "formation_energy_eV_per_atom": -1.276, "structure_is_from": "Alexandria"}, {"formula": "CdCl2", "space_group": "R-3m", "share_of_atoms": 0.333, "formation_energy_eV_per_atom": -1.429, "structure_is_from": "the Materials Project"}, {"formula": "BiCl3", "space_group": "Cmc2_1", "share_of_atoms": 0.222, "formation_energy_eV_per_atom": -1.23, "structure_is_from": "our own calculations"}], "energy_above_that_mixture_meV_per_atom": 31}, "notes_on_the_results": {"notes": ["Through its 6 Cl, Tl shares corners with 6 Bi and 6 Cd. Through its 6 Cl, Bi shares edges with 3 Cd, and corners with 6 Tl. Through its 6 Cl, Cd shares edges with 3 Bi, and corners with 6 Tl.", "The formation energy is relative to hcp Tl, rhombohedral Bi, hcp Cd and Cl₂ molecules.", "No moments survive from a start with parallel spins.", "The band gap is direct, at Γ."], "on_the_method": {"known_error": "On compounds with a large volume per atom in our tests, it missed measured formation enthalpies by 0.06 eV per atom and volumes by 1.7% on average. Its competing phases and elements may have used any of our builds. Put on one zero, their energies agreed within 0.13 meV per atom in nine of ten, but about one magnetic run in fifty ended in another state."}}, "run_times": {"relaxation_and_ground_state": ["The learned potential PET-MAD, first guess at the structure, which DFT may not use (18 atoms): 14 s on 4 vCPUs (Intel Xeon).", "r²SCAN+rVV10 single point (18 atoms, 32 k-points, spin-polarised): 5 s on 16 vCPUs (AMD EPYC).", "r²SCAN+rVV10 single point (18 atoms, 12 k-points): 18 s on 4 vCPUs (Intel Xeon).", "r²SCAN+rVV10 relaxation, 3 runs (18 atoms): from 5 s (32 k-points, 2 steps) to 11 s (32 k-points, 8 steps) on 16 vCPUs (AMD EPYC), summing to 21 s.", "r²SCAN+rVV10 single point with band energies, 3 runs (18 atoms, 32 k-points): from 7 s (bands at 30 k-points) to 13 s (bands at 21 k-points) on 16 vCPUs, summing to 28 s.", "r²SCAN+rVV10+SOC single point with band energies, 2 runs (18 atoms, 12 k-points): 8 s (bands at 9 k-points) and 21 s (with a search for the band edges over many further k-points) on 16 vCPUs.", "Together these used 24 vCPU-minutes."]}}